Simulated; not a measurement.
{"formula": "AmI4", "space_group": "P-1", "property": "magnetic ground state among collinear orders", "method": {"name": "r²SCAN+rVV10", "program": "dft", "known_error": "On compounds of Ce, Yb and the actinides in our tests, it told rightly whether a magnet has a net moment or is an antiferromagnet in 29 of 41, and gave moments to 30 of 43 that have no magnetic order."}, "notes": ["The moments are spins alone, and a site's is that within a sphere whose radius is about 0.4 of its atom's shortest bond.", "A label such as I1 counts that element's sites, in the structure's order.", "The values with spin–orbit coupling rest on a further run, with no atom moved and the spins started along c. All the others leave it out.", "The polarisation is averaged over about 0.1 eV.", "Nearly all the compounds of Am from which the hull is built are copies of like elements' compounds, so a missing competing phase is likelier than usual.", "A partly filled 5f shell has several states in r²SCAN, and a calculation can end in one that is up to 0.1 eV per atom above the lowest, with another gap and another ranking of the magnetic orders. In our tests against measurement, r²SCAN bound trivalent americium too weakly, by about 0.8 eV for each Am atom, and tetravalent by 0.4. So it can make americium divalent where it really isn't.", "The moments on americium are the spins alone, without the orbital moment, which opposes the spin and is usually as large or larger. The real moments on americium, and their order, may be quite different, or they may vanish.", "r²SCAN+rVV10 can give a metal moments that are too large, or that the real one lacks, and can choose the wrong order."], "caution": "Some of these results are doubtful; see the notes after them.", "values": {"magnetic_order": "ferromagnetic", "kind_of_order_is_decided_in_this_method": false, "net_moment_μB_per_formula_unit": 6.0, "magnetisation_T": 0.34, "site_moments_μB": {"Am": 6.09, "I1": -0.07, "I2": -0.11, "I4": -0.09}, "spin_polarisation_at_fermi_level_percent": 100, "whole_band_gap_of_the_insulating_spin_eV": 2.03, "with_spin_orbit": {"sizes_of_spin_moments_μB": {"Am": 5.9}, "net_spin_moment_μB_per_formula_unit": 5.89}, "without_it_on_the_same_k_points": {"sizes_of_spin_moments_μB": {"Am": 6.09}, "net_spin_moment_μB_per_formula_unit": 6.0}, "list_of_orders": [{"order": "parallel spins", "energy_meV_per_magnetic_atom": 0}, {"order": "spins opposed in none of the Am–Am pairs at 4.53 Å, none at 4.96 Å and all at 7.39 Å", "energy_meV_per_magnetic_atom": 2.2}, {"order": "spins opposed in all of the Am–Am pairs at 4.53 Å, none at 4.96 Å and none at 7.39 Å", "energy_meV_per_magnetic_atom": 6.8}, {"order": "spins opposed in all of the Am–Am pairs at 4.53 Å, none at 4.96 Å and all at 7.39 Å", "energy_meV_per_magnetic_atom": 7.2}]}, "structure": {"cell": {"a": 7.887, "b": 7.91, "c": 8.014, "alpha": 69.02, "beta": 64.49, "gamma": 71.33}, "sites": [["Am", "2i", 0.1771, 0.0049, 0.1893], ["I", "2i", 0.0779, 0.687, 0.5745], ["I", "2i", 0.1291, 0.7477, 0.0064], ["I", "2i", 0.3321, 0.117, 0.4689], ["I", "2i", 0.4259, 0.2716, 0.855]], "relaxed_in": "r²SCAN+rVV10", "starting_structure": "a guess, made by putting other elements into another crystal's structure, with its cell estimated from like compounds, by learned potentials and a fit to DFT's volumes"}, "ground_state": {"method": "r²SCAN+rVV10", "program": "dft", "energy_above_hull_meV_per_atom": 28}, "notes_on_the_results": {"notes": ["By their coarse meshes of k-points, the list's energies can be several meV off.", "Only estimates put some other structures of this formula higher, so one may still be lower. They rest on stored DFT results in the DFT code's r²SCAN, shifted by a fit to the scale of the DFT code's r²SCAN+rVV10. Only the shift depends on structures that a learned potential relaxed.", "The magnetic order is undecided, since the lowest states are too close to rank with confidence. One of them has opposed spins and no net moment, and the values are for another.", "This is the lowest state found from 22 collinear starts. The list's distances and energies, per Am, are from rougher runs with fewer k-points, on the structure relaxed from parallel spins. With the two compared states relaxed and with the full k-points, the best other state lies 2.0 meV per Am higher. The list leaves out further states, from +8.5 up.", "It is a half-metal, with its gap in the minority spin. r²SCAN puts the filled 5f levels of americium too high and the empty ones too low, which can close a gap, and then makes its magnetic order and spin polarisation unreliable. Such salts are usually insulators, so the real crystal may well have a gap.", "Spin–orbit coupling takes the ground state's density of states at the Fermi level from 0.20 to 0.53 per eV per atom. So large a change may come from a sharp peak, and is then unreliable."]}}